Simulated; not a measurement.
{"formula": "TaW4Mo", "space_group": "P-3m1", "property": "relaxed structure and formation energy", "method": {"name": "r²SCAN", "program": "dft", "known_error": "On alloys and other crystals with few anions or none in our tests, it missed measured formation enthalpies by 0.05 eV per atom and volumes by 1.5% on average. Its competing phases and elements may have used any of our builds. Put on one zero, their energies agreed within 0.13 meV per atom in nine of ten, but about one magnetic run in fifty ended in another state."}, "notes": ["A learned potential took the relaxation's first steps, and DFT finished it. No distortion of lower symmetry was looked for, except any that an order of spins or orbitals brings, so the crystal may be unstable against one.", "The values with spin–orbit coupling rest on a further run, with no atom moved. All the others leave it out.", "The hull is built from a list of measured and predicted phases of these elements, in the same method. Most of those were relaxed by a learned potential and then loosely by DFT, which in a few left the potential's cell as it was.", "In our tests the cohesive energies of 22 transition metals missed by 0.4 eV per atom on average, and a compound carries its elements' errors in proportion.", "The states at the Fermi level are averaged over about 0.1 eV.", "A label such as W1 counts that element's sites, in the structure's order.", "The formation energy is relative to bcc Ta, bcc W and bcc Mo."], "caution": "Some of these results are doubtful; see the notes after them.", "values": {"formation_energy_eV_per_atom": -0.078, "energy_above_hull_meV_per_atom": 9, "cohesive_energy_eV_per_atom": 7.65, "band_gap_eV": 0.0, "states_at_fermi_level_per_eV_per_atom": 0.35, "unenhanced_sommerfeld_coefficient_mJ_per_K2_per_mol_of_atoms": 0.82, "density_g_per_cm3": 17.37, "volume_Å3_per_atom": 16.13, "magnetic_order": "none", "formation_energy_with_spin_orbit_eV_per_atom": -0.075, "band_gap_with_spin_orbit_eV": 0.0, "states_at_fermi_level_with_spin_orbit_per_eV_per_atom": 0.36, "dimensions_of_bonding": 3, "is_polar": false, "nearest_neighbours_Å": {"W–W": 2.74, "Ta–Mo": 2.75}, "neighbours": {"Ta": "2 Mo at 2.75 Å and 12 W (6 at 2.76 and 6 at 3.18 Å)", "W1": "8 W (5 at 2.74 to 2.76 and 3 at 3.20 Å), 3 Ta at 2.76 Å and 3 Mo at 3.18 Å", "W2": "8 W (5 at 2.74 to 2.76 and 3 at 3.19 Å), 3 Mo at 2.76 Å and 3 Ta at 3.18 Å", "Mo": "2 Ta at 2.75 Å and 12 W (6 at 2.76 and 6 at 3.18 Å)"}, "lowest_mixture_of_other_formulas": [{"formula": "TaW5", "space_group": "Cmmm", "share_of_atoms": 0.5, "formation_energy_eV_per_atom": -0.076, "structure_is_from": "Alexandria"}, {"formula": "Ta2W3Mo4", "space_group": "P-3m1", "share_of_atoms": 0.375, "formation_energy_eV_per_atom": -0.131, "structure_is_from": "Alexandria"}, {"formula": "W", "share_of_atoms": 0.125}], "energy_above_that_mixture_meV_per_atom": 9}, "structure": {"cell": {"a": 4.508, "c": 5.498}, "sites": [["Ta", "1a", 0, 0, 0], ["W", "2d", "1/3", "2/3", 0.1687], ["W", "2d", "1/3", "2/3", 0.6671], ["Mo", "1b", 0, 0, 0.5]], "relaxed_in": "r²SCAN", "before_relaxation": {"source": "a calculated one from the Alexandria database", "space_group": "P-3m1", "cell": {"a": 4.53, "c": 5.534}, "sites": [["Ta", "1a", 0, 0, 0], ["W", "2d", "1/3", "2/3", 0.1689], ["W", "2d", "1/3", "2/3", 0.6672], ["Mo", "1b", 0, 0, 0.5]]}}, "notes_on_the_results": {"notes": ["Another structure of this formula, one from Alexandria in space group P2_1/m, lies 6 meV per atom below the crystal. That structure has a formation energy of −0.084 eV per atom and 16.1 Å³ per atom, and is listed with 12 atoms in its primitive cell. On its own mesh of k-points, that structure's gap is zero in r²SCAN.", "No lower state came from starting with parallel or opposed spins."]}, "run_times": {"relaxation_and_ground_state": ["The learned potential PET-MAD, first guess at the structure, which DFT may not use (6 atoms): 10 s on 4 vCPUs (AMD EPYC).", "r²SCAN single point, 9 runs: from 4 s (6 atoms, 448 k-points, light settings) to 16 s (6 atoms, 972 k-points) on 4 vCPUs, summing to 80 s.", "r²SCAN single point, 2 runs (12 atoms, spin-polarised, light settings): 16 s (224 k-points) and 18 s (256 k-points) on 16 vCPUs (Intel Xeon).", "r²SCAN relaxation (6 atoms, 448 k-points, 6 steps): 11 s on 4 vCPUs (AMD EPYC).", "r²SCAN single point with band energies (6 atoms, 525 k-points, bands at 231 k-points): 24 s on 4 vCPUs (Intel Xeon).", "r²SCAN single point with density of states (6 atoms, 243 k-points, 1,944-point k-mesh for the density of states): 14 s on 4 vCPUs (Intel Xeon).", "r²SCAN+SOC single point with density of states (6 atoms, 243 k-points, 1,944-point k-mesh for the density of states): 13 s on 16 vCPUs (Intel Xeon).", "Together these used 22 vCPU-minutes."]}}